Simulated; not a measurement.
{"formula": "C17H20AlNS", "space_group": "P-1", "property": "refractive index and optical absorption", "method": {"name": "r²SCAN+rVV10 by independent particles, moved to HSE06's gap, without excitons, local fields, phonons or spin–orbit coupling", "program": "dft", "known_error": "In our tests on three crystals of molecules or rare-gas atoms the refractive index was 6 to 9% too high, partly because their relaxed cells are denser than the measured ones."}, "notes": ["Local fields, which are strong in a molecule or a molecular ion, would lower the index most along its bonds, and can halve the birefringence.", "The onsets rest on HSE06's gap, which is too narrow in such crystals, and leave out excitons, which lower a real edge and so take back much of that error, or reverse it. In our two tests, that gap lay 0.3 and 0.4 eV above the measured edge of absorption.", "The remaining notes are on the crystal's structure and ground state.", "In a crystal of molecules, the gap in r²SCAN+rVV10 was typically 35 to 45% narrower than by G₀W₀ in our tests."], "values": {"refractive_index_at_long_wavelengths": 1.82, "electronic_permittivity": 3.31, "refractive_index_at_589_nm": 1.9, "refractive_index_at_589_nm_by_polarisation": {"at 58° from c": 1.61, "at 27° from a": 1.88, "at 24° from b": 2.16}, "birefringence_at_long_wavelengths": 0.442, "birefringence_at_589_nm": 0.551, "abbe_number": 13, "onset_of_direct_absorption_at_1_per_μm_eV": 3.56, "onset_above_band_gap_eV": 0.03, "onset_of_direct_absorption_at_10_per_μm_eV": 3.59, "direct_absorption_at_589_nm_per_μm": 0, "efficiency_of_an_ideal_solar_cell_0.5_μm_thick_by_direct_absorption_percent": 1.0}, "structure": {"cell": {"a": 8.34, "b": 10.114, "c": 11.045, "alpha": 61.97, "beta": 72.32, "gamma": 72.11}, "sites": [["N", "2i", 0.0055, 0.152, 0.2456], ["H", "2i", 0.0429, 0.2799, 0.8705], ["H", "2i", 0.0589, 0.7512, 0.5484], ["H", "2i", 0.152, 0.4537, 0.2691], ["H", "2i", 0.1663, 0.5531, 0.458], ["H", "2i", 0.1294, 0.4855, 0.1037], ["H", "2i", 0.1823, 0.0861, 0.5141], ["H", "2i", 0.2202, 0.695, 0.2015], ["H", "2i", 0.2536, 0.8916, 0.2612], ["H", "2i", 0.2809, 0.0565, 0.8851], ["H", "2i", 0.2611, 0.9351, 0.462], ["H", "2i", 0.2918, 0.2674, 0.5239], ["H", "2i", 0.3352, 0.4445, 0.1391], ["H", "2i", 0.3576, 0.48, 0.8714], ["H", "2i", 0.3095, 0.1705, 1.0078], ["H", "2i", 0.4011, 0.0437, 0.4458], ["H", "2i", 0.4506, 0.0233, 0.1112], ["H", "2i", 0.4693, 0.2858, 0.7767], ["H", "2i", 0.4903, 0.3261, 0.4565], ["H", "2i", 0.454, 0.1793, 0.6256], ["H", "2i", 0.4843, 0.212, 0.0306], ["Al", "2i", 0.2331, 0.1931, 0.2424], ["C", "2i", 0.0064, 0.0307, 0.2183], ["C", "2i", 0.0313, 0.192, 0.8456], ["C", "2i", 0.1184, 0.7938, 0.1957], ["C", "2i", 0.1444, 0.7527, 0.7618], ["C", "2i", 0.1452, 0.9584, 0.8198], ["C", "2i", 0.1466, 0.6479, 0.5998], ["C", "2i", 0.1386, 0.9036, 0.2281], ["C", "2i", 0.1648, 0.0682, 0.8535], ["C", "2i", 0.1995, 0.6292, 0.7168], ["C", "2i", 0.209, 0.5371, 0.5483], ["C", "2i", 0.2073, 0.4152, 0.185], ["C", "2i", 0.2726, 0.0515, 0.4337], ["C", "2i", 0.3174, 0.4976, 0.7793], ["C", "2i", 0.3268, 0.4054, 0.6099], ["C", "2i", 0.3799, 0.3881, 0.7258], ["C", "2i", 0.394, 0.2878, 0.5518], ["C", "2i", 0.385, 0.1422, 0.0854], ["S", "2i", 0.2905, 0.7973, 0.8126]], "relaxed_in": "r²SCAN+rVV10", "starting_structure": "a measured one from the Crystallography Open Database"}, "ground_state": {"method": "r²SCAN+rVV10", "program": "dft", "energy_above_hull_meV_per_atom": 188, "magnetic_order": "none"}, "notes_on_the_results": {"notes": ["Every transition is moved up by 0.72 eV, which makes the least direct gap 3.56 eV, as in HSE06. The band gap in HSE06 is 3.53 eV, and without phonons nothing is absorbed between the two.", "The transition across r²SCAN+rVV10's least direct gap, at Γ, is weak: its Kane energy 2|p|²/m is 0.60 eV, as a mean over polarisations. The first transition at that point whose mean Kane energy is 1 eV or more lies 0.32 eV higher. But absorption is strong just above that gap, so the transition across the least direct gap doesn't describe the edge.", "Some polarisation reaches 1 per μm at 3.56 eV, and at 4.28 eV all of them do, a spread of 0.72 eV. The first polarisation lies at 37° from b and the last at 49° from c, 82° apart.", "Up to 11 eV, the mean ε₂, smoothed by 0.1 eV, has peaks of 3.3 at 3.9 eV, 0.96 at 4.8 eV, 3.3 at 5.8 eV and 1.3 at 7.5 eV.", "The remaining notes are on the crystal's structure and ground state.", "Its volume ends 6% smaller than in the measured structure from which it began. The calculation leaves out thermal and zero-point expansion."]}, "run_times": {"this_property": ["HSE06 single point with band energies (80 atoms, 12 k-points, bands at 8 k-points): 35 s on 32 vCPUs (AMD EPYC).", "r²SCAN+rVV10 single point with independent-particle optics (80 atoms, 24 k-points, 291 bands, k·p interpolation between the k-points): 2.6 min on 16 vCPUs (Intel Xeon).", "r²SCAN+rVV10 single point with independent-particle optics (80 atoms, 24 k-points, 1 k-point for the optics, 111 empty bands): 36 s on 16 vCPUs (AMD EPYC).", "Together these used 69 vCPU-minutes."]}}